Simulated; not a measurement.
{"formula": "Li3Tl3MgBr8", "space_group": "R-3m", "property": "relaxed structure and formation energy", "method": {"name": "r²SCAN+rVV10", "program": "our DFT code"}, "notes": ["A learned potential took the relaxation's first steps, and DFT finished it. No distortion of lower symmetry was looked for, except any that an order of spins or orbitals brings, so the crystal may be unstable against one.", "The values with spin–orbit coupling rest on a further run, with no atom moved. All the others leave it out. In our tests on six compounds, our DFT code and VASP differed by 0.01 eV per atom on average in the coupling's effect on the formation energy.", "The hull is built from a list of measured and predicted phases of these elements, in the same method. Most of those were relaxed by a learned potential and then loosely by DFT, which in a few left the potential's cell as it was.", "Without spin–orbit coupling, which lowers free atoms of Tl, Pb, Bi and Po, the cohesive energy is too high.", "A label such as Br1 counts that element's sites, in the structure's order.", "The formation energy is relative to bcc Li, hcp Tl, hcp Mg and solid Br₂.", "Our list of phases has no other structure of this formula, so none was compared.", "Without spin–orbit coupling, the gap in r²SCAN+rVV10 of a halide of Tl or Pb is typically about 10% too narrow.", "With spin–orbit coupling a gap in r²SCAN+rVV10 is usually too narrow, so it needn't be nearer the real one than the gap without."], "values": {"formation_energy_eV_per_atom": -1.38, "energy_above_hull_meV_per_atom": 43, "cohesive_energy_eV_per_atom": 3.09, "band_gap_eV": 2.23, "gap_is_direct": false, "least_direct_gap_eV": 3.0, "density_g_per_cm3": 5.12, "volume_Å3_per_atom": 28.05, "magnetic_order": "none", "formation_energy_with_spin_orbit_eV_per_atom": -1.344, "band_gap_with_spin_orbit_eV": 2.06, "least_direct_gap_with_spin_orbit_eV": 2.78, "dimensions_of_bonding": 3, "is_polar": false, "nearest_neighbours_Å": {"Mg–Br": 2.7, "Li–Br": 2.74, "Tl–Br": 3.27}, "neighbours": {"Li": "6 Br (2 at 2.74 and 4 at 2.75 Å) [LiBr₆ octahedron, angles 85 to 95°]", "Tl": "6 Br (4 at 3.27 and 2 at 3.28 Å)", "Mg": "6 Br at 2.70 Å [MgBr₆ octahedron]", "Br1": "3 Li at 2.74 Å and 3 Tl at 3.28 Å", "Br2": "1 Mg at 2.70 Å, 2 Li at 2.75 Å and 2 Tl at 3.27 Å"}, "shortest_distances_of_other_pairs_Å": {"Li–Li": 3.98, "Li–Mg": 3.98, "Tl–Tl": 3.98}, "lowest_mixture_of_other_formulas": [{"formula": "LiBr", "space_group": "Fm-3m", "share_of_atoms": 0.4, "formation_energy_eV_per_atom": -1.736, "structure_is_from": "the Materials Project"}, {"formula": "TlMgBr3", "space_group": "Pnma", "share_of_atoms": 0.333, "formation_energy_eV_per_atom": -1.424, "structure_is_by_analogy": true}, {"formula": "TlBr", "space_group": "Pm-3m", "share_of_atoms": 0.267, "formation_energy_eV_per_atom": -0.954, "structure_is_from": "the Materials Project"}], "energy_above_that_mixture_meV_per_atom": 43}, "structure": {"cell": {"a": 7.966, "c": 22.972}, "sites": [["Li", "9d", 0.5, 0, 0.5], ["Tl", "9e", 0.5, 0, 0], ["Mg", "3b", 0, 0, 0.5], ["Br", "6c", 0, 0, 0.2316], ["Br", "18h", 0.1636, 0.8364, 0.5646]], "relaxed_in": "r²SCAN+rVV10", "before_relaxation": {"source": "a calculated one from the Alexandria database", "space_group": "R-3m", "cell": {"a": 8.171, "c": 23.132}, "sites": [["Li", "9d", 0.5, 0, 0.5], ["Tl", "9e", 0.5, 0, 0], ["Mg", "3b", 0, 0, 0.5], ["Br", "6c", 0, 0, 0.2316], ["Br", "18h", 0.1618, 0.8382, 0.5641]]}}, "notes_on_the_results": {"notes": ["Through its 6 Br, Li shares edges with 4 Li, 4 Tl and 2 Mg, and corners with 6 Tl. Through its 6 Br, Tl shares edges with 4 Li, 4 Tl and 2 Mg, and corners with 6 Li. Through its 6 Br, Mg shares edges with 6 Li and 6 Tl.", "No moments survive from a start with parallel spins.", "The band gap is indirect, from the zone-boundary point k = (0, 0, 1.5) to Γ. The least direct gap lies at the zone-boundary point k = (0, 0, 1.5). Here k is in the reciprocal axes of the conventional cell."], "on_the_method": {"known_error": "On compounds with a large volume per atom in our tests, it missed measured formation enthalpies by 0.06 eV per atom and volumes by 1.7% on average. Its competing phases and elements may have used any of our builds. Put on one zero, their energies agreed within 0.13 meV per atom in nine of ten, but about one magnetic run in fifty ended in another state."}}, "run_times": {"relaxation_and_ground_state": ["The learned potential PET-MAD, first guess at the structure, which DFT may not use (15 atoms): 9 s on 4 vCPUs (Intel Xeon).", "Our DFT code, r²SCAN+rVV10 single point, 2 runs (15 atoms): 7 s (16 k-points) and 15 s (25 k-points, spin-polarised) on 4 vCPUs (Intel Xeon).", "Our DFT code, r²SCAN+rVV10 relaxation, 2 runs (15 atoms): 6 s (100 k-points, 2 steps) and 7 s (25 k-points, 6 steps) on 16 vCPUs (Intel Xeon).", "Our DFT code, r²SCAN+rVV10 single point with band energies (15 atoms, 25 k-points, bands at 38 k-points): 9 s on 16 vCPUs (Intel Xeon).", "Our DFT code, r²SCAN+rVV10 single point with band energies (15 atoms, 25 k-points, bands at 7 k-points): 16 s on 4 vCPUs (Intel Xeon).", "Our DFT code, r²SCAN+rVV10+SOC single point with band energies, 2 runs (15 atoms, 16 k-points): 9 s (bands at 9 k-points) and 11 s (with a search for the band edges over many further k-points) on 16 vCPUs (Intel Xeon).", "Together these used 14 vCPU-minutes."]}}